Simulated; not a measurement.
{"formula": "CuZnGaSe3", "space_group": "Cm", "property": "Pockels effect", "method": {"name": "r²SCAN perturbation theory for χ⁽²⁾, the Raman tensors, the Born charges and the vibrations at Γ, in a clamped cell at 0 K and at low optical frequency", "program": "The DFT code, with our own scripts for combining those by Veithen, Gonze and Ghosez's formula", "known_error": "The error of these figures isn't known, since our tests against measurement counted no such run."}, "notes": ["Copper's filled 3d levels lie too high in r²SCAN, which often makes the gap far too narrow, so the electrons' response may be several times too large.", "The remaining notes are on the crystal's structure and ground state.", "r²SCAN puts Cu's and Ag's filled d levels too high, so such a compound's gap is typically 0.6 to 1.1 eV too narrow, and can close."], "caution": "Some of these results are doubtful; see the notes after them.", "structure": {"cell": {"a": 13.153, "b": 3.971, "c": 5.63, "beta": 115.33}, "sites": [["Cu", "2a", 0, 0, 0], ["Zn", "2a", 0.3358, 0, 0.3422], ["Ga", "2a", 0.6635, 0, 0.6838], ["Se", "2a", 0.1636, 0, 0.4212], ["Se", "2a", 0.4996, 0, 0.763], ["Se", "2a", 0.8347, 0, 0.0857]], "relaxed_in": "r²SCAN", "starting_structure": "a calculated one from the Materials Project"}, "values": {"largest_r_pm_per_V": null, "largest_n3r_pm_per_V": null, "largest_n3r_over_the_permittivity_along_the_field_pm_per_V": null}, "ground_state": {"method": "r²SCAN", "program": "dft", "energy_above_hull_meV_per_atom": 15, "magnetic_order": "none"}, "notes_on_the_results": {"notes": ["This run failed a check, so its figures are only in these notes, as calculated, and aren't given as values. In r²SCAN the least direct gap is only 0.43 eV, under our limit of 0.7 eV, below which a response of third order depends strongly on the gap, and may not be converged.", "The electrons' response keeps r²SCAN's own gap, which is about 0.4 eV on its k-mesh, though a mesh can miss the band edges. The cell is clamped, as above its acoustic resonances, so the part that a piezoelectric strain adds is left out.", "r in pm/V, with its electrons' and its ions' parts in brackets, and x along a, y along b and z normal to both: r₁₁ = +3.46 (+2.85, +0.61), r₂₃ = +3.07 (+1.82, +1.25), r₃₁ = −3.04 (−2.51, −0.53), r₅₃ = −2.82 (−2.54, −0.28), r₅₁ = −2.29 (−2.08, −0.21), r₄₂ = +1.85 (+1.80, +0.05), and the other independent entries are smaller.", "The largest coefficient for any polarisation of the light and direction of the field is 5.07 pm/V, for light polarised at θ = 31° from z and φ = 0° from x, and a field at θ = 41° from z and φ = 0° from x. The clamped permittivity along that field is 10.9.", "Of that coefficient, taken as positive, the electrons give +5.09 pm/V and the ions −0.02. The ions' largest parts come from the vibrations at 220 cm⁻¹ (−0.84 pm/V, with its kinetic energy 47% on Se and 44% on Zn), 154 cm⁻¹ (+0.44 pm/V, with 34% on Se, 32% on Cu, 23% on Zn and 11% on Ga) and 247 cm⁻¹ (−0.28 pm/V, with 49% on Se and 49% on Ga).", "The electrons' refractive index n at low frequency is 2.909 for light polarised at θ = 58° from z and φ = 0° from x; 2.928 along b; 2.947 at θ = 32° from z and φ = 180° from x (x lies along a, and z is normal to a and b). A field E changes the refractive index n by −n³rE/2.", "The product n³r reaches 126 pm/V, for about the same light and field as r.", "The ratio of n³r to the clamped permittivity along the field reaches 11.6 pm/V, for about the same light and field as r."]}, "run_times": {"this_property": ["r²SCAN DFPT Raman tensors and χ⁽²⁾ with their ground state (6 atoms, 144 k-points, 968-point k-mesh for the density and further k-points of its own for the field's response): 17 min on 16 vCPUs (AMD EPYC).", "r²SCAN DFPT Γ-point phonons, permittivity and Born charges with their ground state (6 atoms, 320 k-points, further k-points of its own for the field's response): 1.7 min on 16 vCPUs (Intel Xeon).", "Together these used 4.9 vCPU-hours."]}}